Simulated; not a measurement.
{"title": "Na dissolved in Mo₃Si", "series": ["Guests in Mo₃Si, between the sites", "Guests in Mo₃Si, on the Mo site", "Guests in Mo₃Si, on the Si site", "Na in silicides, between the sites", "Na in silicides, on a metal's site", "Na in silicides, on a non-metal's site"], "method": "Plane-wave PAW DFT in our DFT code, in a neutral periodic cell of the ideal crystal, of fixed size, at 0 K, with no zero-point energy or spin–orbit coupling. The learned potential PET-MAD-S 1.6 proposed starting structures, and gives none of the values. r²SCAN relaxed them with quicker settings: a 2×2×2 k-mesh, a smearing of 0.2 eV, coarser grids, larger cores for a host's late metals, and plane waves that fade out around 390 eV. r²SCAN's energies are single points at those structures, on a 5×5×5 mesh (interpolated from a coarser one) with that cutoff at 450 eV and a search for lower electronic and magnetic states, and are extrapolated from a smearing of 0.1 eV to none. PBEsol, RPBE and optB86b-vdW gave single points on the coarse mesh, with spin only where r²SCAN has moments and with those structures stretched to each one's own lattice, and take r²SCAN's correction for the mesh.", "definitions": "A solution energy is that of putting one guest atom in the crystal, and is positive where that costs energy. The guest comes from body-centred cubic Na. A removed host atom goes to a reservoir at either of two limits. Each is where the host meets that pure element (body-centred cubic Mo; diamond-cubic Si) or, if that comes first, where the other element's vacancies cost nothing. Each method has its own limits, which are named as in r²SCAN. These are outer bounds, which ignore antisites, the host's other compounds and any that the guest would form. A relaxation volume is by how much the defect would swell a free crystal, from the cell's pressure. The strain energy is roughly what that swelling would take off the solution energy, and hasn't been taken off. A route's highest saddle includes the making of any vacancy, and so is its activation energy in equilibrium, along its easiest direction. Routes and sites that aren't listed aren't compared, and may be lower.", "known_errors": "These solution energies haven't been checked against measurements. Interstitials' barriers in compounds haven't been checked against measurements. In compounds, activation energies were on average 51% off the measured ones, and 9 of 10 were too high. That misses our mark for the values. In tests, a final mesh 1.6 times as dense moved 9 solution energies by 0.03 eV on average (0.9% of their size, and 0.06 eV at most). Cells of twice the size moved 15 solution energies by 0.05 eV on average (1.4% of their size, and 0.19 eV at most). VASP in our DFT code's place moved 9 solution energies by 0.01 eV on average (0.3% of their size, and 0.03 eV at most).", "host": {"name": "Mo₃Si", "structure": "Cr₃Si type (A15)", "space_group": "Pm-3n (223)", "r²SCAN lattice constants, Å": [4.884, 4.884, 4.884], "r²SCAN bulk modulus, GPa": 264, "supercell": "128 sites, at least 13.81 Å from their images", "formation energy, eV per atom": {"r²SCAN": -0.33, "PBEsol": -0.37, "RPBE": -0.31, "optB86b-vdW": -0.31}, "r²SCAN mean Bader charges, e": {"Mo": 0.21, "Si": -0.62}, "r²SCAN chemical potentials, in eV from the pure elements'": {"Mo-rich": {"Mo": 0.0, "Si": -1.32}, "Si-rich": {"Mo": -0.44, "Si": 0.0}}}, "sites": {"on the Mo site": {"solution energy, eV": {"against pure Mo": {"r²SCAN": 3.36, "PBEsol": 3.51, "RPBE": 3.45, "optB86b-vdW": 3.28}, "Mo-rich": {"r²SCAN": 3.36, "PBEsol": 3.51, "RPBE": 3.45, "optB86b-vdW": 3.28}, "Si-rich": {"r²SCAN": 2.92, "PBEsol": 3.02, "RPBE": 3.04, "optB86b-vdW": 2.88}}, "agreement": "r²SCAN, PBEsol, RPBE and optB86b-vdW put its value against pure Mo from 3.28 to 3.51 eV, a spread of 7% of r²SCAN's value.", "in r²SCAN": {"guest's nearest atoms' distances, Å": {"Mo": [2.46, 2.47, 3.02, 3.02, 3.02, 3.02, 3.02, 3.02, 3.02, 3.02], "Si": [2.73, 2.73, 2.73, 2.73]}, "guest's Bader charge, e": 0.73, "guest's Bader volume, Å³": 6.1, "guest's moment, μB": 0.0, "relaxation volume, Å³": 2.4, "those distances in the perfect crystal, Å": {"Mo": [2.44, 2.44, 2.99, 2.99, 2.99, 2.99, 2.99, 2.99, 2.99, 2.99], "Si": [2.73, 2.73, 2.73, 2.73]}, "guest's distance from the site, Å": 0.0, "largest move of a host atom, Å": 0.03, "strain energy of the fixed cell, eV": 0.0, "atoms around the guest (x y z from it, Å)": "Mo 2.46 0.00 0.00; Mo -2.47 0.00 0.00; Si 1.22 2.44 0.00; Si 1.22 -2.44 0.00; Si -1.22 0.00 -2.44; Si -1.22 0.00 2.44; Mo -1.24 -2.46 1.22; Mo -1.24 -2.46 -1.22; Mo -1.24 2.46 -1.22; Mo -1.24 2.46 1.22; Mo 1.24 1.22 -2.46; Mo 1.24 -1.22 -2.46; Mo 1.24 -1.22 2.46; Mo 1.24 1.22 2.46"}}, "on the Si site": {"solution energy, eV": {"against pure Si": {"r²SCAN": 4.79, "PBEsol": 4.98, "RPBE": 4.76, "optB86b-vdW": 4.59}, "Mo-rich": {"r²SCAN": 3.47, "PBEsol": 3.5, "RPBE": 3.54, "optB86b-vdW": 3.36}, "Si-rich": {"r²SCAN": 4.79, "PBEsol": 4.98, "RPBE": 4.76, "optB86b-vdW": 4.59}}, "agreement": "r²SCAN, PBEsol, RPBE and optB86b-vdW put its value against pure Si from 4.59 to 4.98 eV, a spread of 8% of r²SCAN's value.", "in r²SCAN": {"guest's nearest atoms' distances, Å": {"Mo": [2.78, 2.78, 2.78, 2.78, 2.78, 2.78, 2.78, 2.78, 2.78, 2.78, 2.78, 2.78]}, "guest's Bader charge, e": 0.69, "guest's Bader volume, Å³": 6.1, "guest's moment, μB": 0.0, "relaxation volume, Å³": 4.6, "those distances in the perfect crystal, Å": {"Mo": [2.73, 2.73, 2.73, 2.73, 2.73, 2.73, 2.73, 2.73, 2.73, 2.73, 2.73, 2.73]}, "guest's distance from the site, Å": 0.0, "largest move of a host atom, Å": 0.06, "strain energy of the fixed cell, eV": 0.01, "atoms around the guest (x y z from it, Å)": "Mo -2.49 -1.22 0.00; Mo -2.49 1.22 0.00; Mo -1.23 0.00 2.49; Mo -1.23 0.00 -2.49; Mo 1.23 0.00 -2.49; Mo 2.50 1.22 0.00; Mo 2.50 -1.22 0.00; Mo 1.23 0.00 2.49; Mo 0.00 -2.50 -1.23; Mo 0.00 -2.50 1.23; Mo 0.00 2.50 -1.23; Mo 0.00 2.50 1.23"}}, "added, as an interstitial": {"solution energy, eV": {"r²SCAN": 9.62, "PBEsol": 9.63, "RPBE": 9.44, "optB86b-vdW": 9.29}, "agreement": "r²SCAN, PBEsol, RPBE and optB86b-vdW put it from 9.29 to 9.63 eV, a spread of 4% of r²SCAN's value.", "in r²SCAN": {"form": "The guest lies off the sites, 1.72 Å from the nearest.", "guest's nearest atoms' distances, Å": {"Mo": [2.23, 2.23, 2.23], "Si": [2.41, 2.41]}, "guest's Bader charge, e": 0.66, "guest's Bader volume, Å³": 5.4, "guest's moment, μB": 0.0, "relaxation volume, Å³": 20.1, "atoms around the guest (x y z from it, Å)": "Mo 1.58 0.00 1.57; Mo 0.01 1.57 -1.58; Mo -1.57 -1.58 -0.01; Si -1.38 1.39 1.39; Si 1.40 -1.39 -1.39; Mo -1.22 -1.23 2.42; Mo -2.41 1.24 -1.23; Mo -1.22 -1.23 -2.43; Mo 1.24 -2.42 1.22; Mo 1.24 2.43 1.23; Mo 2.43 1.23 -1.24", "strain energy of the fixed cell, eV": 0.18}}}, "compared": {"Mo-rich": {"lowest of these sites": {"r²SCAN": "Mo site", "PBEsol": "Si site", "RPBE": "Mo site", "optB86b-vdW": "Mo site"}, "each route's highest saddle over the guest on its lowest site, eV": {"as an interstitial": {"r²SCAN": 6.81, "PBEsol": 6.68, "RPBE": 6.5, "optB86b-vdW": 6.53}, "by Mo vacancies": {"r²SCAN": 4.76, "PBEsol": 4.84, "RPBE": 4.29, "optB86b-vdW": 4.53}}, "lowest of these routes": {"r²SCAN": "by Mo vacancies", "PBEsol": "by Mo vacancies", "RPBE": "by Mo vacancies", "optB86b-vdW": "by Mo vacancies"}}, "Si-rich": {"lowest of these sites": {"r²SCAN": "Mo site", "PBEsol": "Mo site", "RPBE": "Mo site", "optB86b-vdW": "Mo site"}, "each route's highest saddle over the guest on its lowest site, eV": {"as an interstitial": {"r²SCAN": 7.25, "PBEsol": 7.16, "RPBE": 6.91, "optB86b-vdW": 6.94}, "by Mo vacancies": {"r²SCAN": 4.32, "PBEsol": 4.33, "RPBE": 3.88, "optB86b-vdW": 4.13}}, "lowest of these routes": {"r²SCAN": "by Mo vacancies", "PBEsol": "by Mo vacancies", "RPBE": "by Mo vacancies", "optB86b-vdW": "by Mo vacancies"}}}, "run_times": ["r²SCAN relaxation of the perfect supercell, in our DFT code (128 atoms): 153 s on 16 vCPUs (Intel Xeon).", "r²SCAN single points at the full cutoff, on the fine mesh with a search for lower electronic states, and on the coarse mesh, in our DFT code, 5 runs (128 to 129 atoms): 43 to 58 s each on one H100.", "single points in PBEsol, RPBE, optB86b-vdW, in our DFT code, 4 runs (128 to 129 atoms): 11 to 20 s each on one H100.", "relaxations of a reference crystal or molecule in each functional, in our DFT code, 8 runs (1 to 8 atoms): 5 to 21 s each on 8 vCPUs (AMD EPYC).", "a search for single sites' forms with the learned potential PET-MAD-S 1.6, which only proposes structures, 2 runs (128 atoms): 88 to 107 s each on 4 vCPUs (AMD EPYC, Intel Xeon).", "r²SCAN relaxations of one site, in our DFT code, 2 runs (128 atoms): 145 to 250 s each on 8 vCPUs (AMD EPYC 9755, Intel Xeon 6975P-C).", "a search for forms and paths with the learned potential PET-MAD-S 1.6, which only proposes structures (129 atoms): 1,799 s on 8 vCPUs (Intel Xeon).", "a stretch of the search for the lowest path, which is many r²SCAN relaxations and elastic bands, in our DFT code (129 atoms): 245 s on one H100."]}